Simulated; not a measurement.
{"formula": "LiCa3OsO6", "space_group": "R-3c", "property": "sound speeds, the Debye temperature, and rough estimates of the thermal conductivity", "method": {"name": "Christoffel's equation for sound, starting from the crystal as relaxed in r²SCAN+rVV10", "program": "dft", "run_in": "r²SCAN+rVV10", "by_quantity": ["Debye temperature, longitudinal speed of sound, transverse speed of sound: r²SCAN+rVV10, from the elastic constants"], "in_general": "The elastic constants, from strained cells in the ground state's own method, give the speeds and the Debye temperature. Cahill's model gives the conductivity of a glass, and Slack's formula a rough one for the crystal, with no scattering calculated and the anharmonicity guessed from Poisson's ratio. In our test on 51 measured crystals, with r²SCAN's elastic constants, Slack's was typically off by a factor of 2.6, either way. The ground state's own program gives the stresses. Our own scripts fit the elastic constants to them, and apply the published formulas."}, "structure": {"cell": {"a": 9.216, "c": 10.711}, "sites": [["Li", "6a", 0, 0, 0.25], ["Ca", "18e", 0.3555, 0, 0.25], ["Os", "6b", 0, 0, 0], ["O", "36f", 0.0281, 0.1848, 0.3932]], "relaxed_in": "r²SCAN+rVV10", "starting_structure": "a measured one from the Crystallography Open Database"}, "values": {"longitudinal_sound_speed_of_a_polycrystal_in_km/s": 6.22, "shear_sound_speed_of_a_polycrystal_in_km/s": 3.51, "Debye_mean_of_the_sound_speeds_in_km/s": 3.9, "highest_sound_speed_in_any_direction_in_km/s": 6.53, "lowest_sound_speed_in_any_direction_in_km/s": 3.22, "acoustic_impedance_of_a_polycrystal_in_MRayl": 32.5, "Debye_temperature_from_the_elastic_constants_in_K": 508, "least_lattice_thermal_conductivity_at_300_K_by_Cahill's_model_in_W/(m_K)": 1.18, "lattice_thermal_conductivity_at_300_K_by_Slack's_formula_in_W/(m_K)": 6.1}, "notes_on_the_results": {"notes": ["Sound, from the elastic constants by the DFT code's r²SCAN+rVV10: in a polycrystal 6.22 km/s lengthwise and 3.51 in shear, from a bulk modulus of 116 GPa, a shear modulus of 64.5 GPa and a density of 5.23 g/cm³. Its acoustic impedance is 32.5 MRayl.", "The three waves' speeds in km/s are 6.18, 3.60 and 3.22 along a; 6.53, 3.59 and 3.59 along c. Over all directions they range from 3.22 to 6.53.", "Debye temperature: 508 K, from a mean speed of 3.90 km/s, which is over the single crystal's directions and weights the slowest waves most.", "Cahill's model gives 1.18 W/(m K) at 300 K for the conductivity that its lattice would have as a glass, which is roughly the least that it could have.", "Slack's formula gives 6.1 W/(m K) at 300 K, for 22 atoms in the primitive cell and a Grüneisen parameter of 1.58, which is only guessed from Poisson's ratio, 0.27. No scattering of phonons was calculated."]}, "run_times": {"this_calculation": ["r²SCAN+rVV10 relaxation in a fixed cell for the elastic constants, 5 runs (22 atoms, 108 k-points, spin-polarised): from 16 s (3 steps) to 1.8 min (4 steps) on 16 vCPUs, summing to 6.2 min."]}}